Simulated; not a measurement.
{"formula": "BaC2S2O6F6", "space_group": "C2/c", "property": "Seebeck coefficient against doping and temperature", "of": {"carriers": "electrons"}, "method": {"name": "Boltzmann equation at a constant relaxation time, on HSE06's bands with spin–orbit coupling, as our own script fitted them to its levels and r²SCAN's", "program": "The DFT code and BoltzTraP2 26.3.1", "known_error": "In our only tests with gaps over 1 eV in r²SCAN, on three oxides and TiCoSb, whose gaps reach 2.2 eV, it fell short of all 14 measured coefficients, typically by a third. Our checks add no k-points between the lines that a note describes, so a value can occasionally be off by several times what they show, above all where many bands cross near an edge, as in a supercell."}, "notes": ["Each mass is that of one parabolic band with as many electrons and the same conductivity or Seebeck coefficient.", "The values without an axis are for grains of all orientations side by side. In so low a symmetry the axes are the conductivity's principal ones, which are found anew at each doping and temperature.", "While one sign of carrier conducts, the coefficient depends on how the relaxation time changes with energy, and not on its length. The second set of values has scattering in proportion to the density of states, which in doped crystals missed measurements by more, nearly always falling short, and sometimes had the wrong sign.", "The highest power factor is sought among the dopings of 10¹⁷ to 10²¹ per cm³ that give the coefficient the carriers' own sign, and leave the Fermi level within 0.5 eV of the gap.", "Doping only moves the Fermi level in the static crystal's bands, which is crude at 10²¹ per cm³. Phonon drag and polarons are left out, and whether the crystal can be so doped or so heated isn't calculated.", "The remaining notes are on the crystal's structure and ground state.", "The gap in r²SCAN+rVV10 is typically 20 to 30% too narrow, by our tests."], "caution": "The crystal's structure or ground state is in some doubt; see the notes after the results.", "structure": {"cell": {"a": 21.574, "b": 4.755, "c": 9.532, "beta": 108.65}, "sites": [["Ba", "4e", 0, 0.0568, 0.25], ["C", "8f", 0.1706, 0.3321, 0.5618], ["S", "8f", 0.0896, 0.4883, 0.5377], ["O", "8f", 0.05, 0.2455, 0.5509], ["O", "8f", 0.0695, 0.4091, 0.885], ["O", "8f", 0.0992, 0.3003, 0.1509], ["F", "8f", 0.1622, 0.1147, 0.4681], ["F", "8f", 0.1976, 0.2405, 0.6994], ["F", "8f", 0.2098, 0.4807, 0.0301]], "relaxed_in": "r²SCAN+rVV10", "starting_structure": "a measured one from the Crystallography Open Database"}, "values": {"net_doping_per_cm3": [1e+18, 1e+19, 1e+20, 1e+21], "seebeck_coefficient_microvolt_per_K": {"300 K": [-649, -451, -258, -92], "600 K": [-726, -527, -330, -137], "900 K": [-758, -559, -361, -162]}, "seebeck_coefficient_with_scattering_by_density_of_states_microvolt_per_K": {"300 K": [-594, -396, -208, -86], "600 K": [-705, -507, -312, -141], "900 K": [-750, -551, -354, -162]}, "seebeck_coefficient_by_axis_microvolt_per_K": {"best conducting": {"300 K": [-680, -483, -290, -114], "600 K": [-752, -553, -355, -154], "900 K": [-774, -576, -377, -173]}, "second": {"300 K": [-632, -434, -240, -64], "600 K": [-699, -500, -303, -110], "900 K": [-735, -537, -338, -144]}, "third": {"300 K": [-599, -401, -205, -34], "600 K": [-662, -464, -266, -72], "900 K": [-704, -506, -308, -119]}}, "conductivity_over_relaxation_time_1e18_per_ohm_m_s": {"300 K": [0.011, 0.11, 1.1, 9.5], "600 K": [0.0097, 0.096, 0.96, 8.9], "900 K": [0.0088, 0.088, 0.87, 8.2]}, "conductivity_over_relaxation_time_by_axis_1e18_per_ohm_m_s": {"best conducting": {"300 K": [0.015, 0.15, 1.5, 17], "600 K": [0.017, 0.17, 1.7, 18], "900 K": [0.017, 0.17, 1.7, 17]}, "second": {"300 K": [0.013, 0.13, 1.3, 9.0], "600 K": [0.0095, 0.095, 0.92, 7.4], "900 K": [0.0077, 0.077, 0.75, 6.4]}, "third": {"300 K": [0.0052, 0.051, 0.46, 2.2], "600 K": [0.0028, 0.028, 0.26, 1.6], "900 K": [0.0019, 0.019, 0.19, 1.3]}}, "fermi_level_above_the_conduction_band_bottom_eV": {"300 K": [-0.13, -0.07, -0.01, 0.09], "600 K": [-0.32, -0.2, -0.08, 0.08], "900 K": [-0.52, -0.34, -0.16, 0.05]}, "conductivity_mass_in_electron_masses": {"300 K": [2.5, 2.5, 2.6, 3.0], "600 K": [2.9, 2.9, 2.9, 3.2], "900 K": [3.2, 3.2, 3.2, 3.4]}, "seebeck_mass_in_electron_masses": {"300 K": [3.3, 3.3, 3.4, 3.3], "600 K": [3.0, 3.0, 3.0, 2.7], "900 K": [2.6, 2.6, 2.6, 2.3]}, "highest_power_factor_over_relaxation_time_1e10_W_per_m_K2_s": {"300 K": 9.7, "600 K": 18, "900 K": 22}, "doping_at_that_power_factor_per_cm3": {"300 K": 4e+20, "600 K": 6e+20, "900 K": 8e+20}, "seebeck_coefficient_at_that_power_factor_microvolt_per_K": {"300 K": -149, "600 K": -175, "900 K": -182}, "gap_of_these_bands_eV": 8.53}, "ground_state": {"method": "r²SCAN+rVV10", "program": "dft", "energy_above_hull_meV_per_atom": 118, "magnetic_order": "none"}, "notes_on_the_results": {"notes": ["The bands are r²SCAN's, corrected by a fit to HSE06's own levels at 36 k-points. Near the edges the fit misses a point that is left out of it by about 3 meV, on average.", "The bands have a gap of 8.53 eV, against a gap of 7.34 eV in r²SCAN with spin–orbit coupling.", "Within 0.3 eV of their bottom, the conduction bands have minima at a point near k = (0, 0.07, 0) (2 valleys) and at Γ (one valley, 0.05 eV higher). Here k is in the reciprocal axes of the conventional cell. Valleys with a barrier of under 15 meV between them count as one. Where two bands cross, the interpolation can make the crossing look like a valley.", "The sums count the calculated bands' states within 1.2 eV of the band edges, with BoltzTraP2's limit on the Fermi function's argument (fd._FD_XMAX) set to 60. For the second set, our script finds the mean squared velocity at each energy in bins of 0.005 meV, on up to eight randomly shifted k-meshes.", "BoltzTraP2 interpolated the bands from 694 k-points that symmetry leaves distinct, and misses further points near the edges by about 1 meV. The crystal's lattice planes lie up to 10.2 Å apart, so each k-point near a band edge was put on a line of 16 across the zone, at right angles to those planes. As a check, the sums were repeated with lines of half as many, and with a Fourier series that is smoother from one line to the next, each time with other random shifts. That changes the given tables of Seebeck coefficients and conductivities by 1% or less, with a coefficient's size taken as at least 86 μV/K and at most 500.", "The remaining notes are on the crystal's structure and ground state.", "The crystal's relaxation moved far from the starting structure.", "Its volume ends 9% smaller than in the measured structure from which it began. The calculation leaves out thermal and zero-point expansion."]}, "run_times": {"this_property": ["r²SCAN single point (34 atoms, 24 k-points): 16 s on 4 vCPUs (AMD EPYC).", "r²SCAN single point (34 atoms, 96 k-points): 17 s on 16 vCPUs (AMD EPYC).", "r²SCAN single point with band energies, 3 runs (34 atoms, 24 k-points): from 13 s (bands at 30 k-points) to 26 s (bands at 74 k-points) on 16 vCPUs (AMD EPYC), summing to 55 s.", "r²SCAN+SOC single point with band energies, 5 runs (34 atoms, 24 k-points): from 16 s (bands at 6 k-points) to 94 s (bands at 63 k-points) on 16 vCPUs (AMD EPYC), summing to 5.1 min.", "Gaussian-process model of a hybrid's correction to the bands, 3 runs: 2 to 3 s each on 4 vCPUs (AMD EPYC), summing to 7 s.", "HSE06+SOC single point with band energies, 5 runs (34 atoms, 10 k-points, bands at 6 k-points, light settings): 83 s to 2.8 min each on 32 vCPUs (AMD EPYC), summing to 8.9 min.", "r²SCAN+SOC single point with band energies, 8 runs (34 atoms, 24 k-points): from 85 s (bands at 67 k-points) to 4.5 min (bands at 68 k-points) on 16 vCPUs (Intel Xeon), summing to 25 min.", "BoltzTraP2, band interpolation and Boltzmann transport, 3 runs (34 atoms, 20 bands): from 23 s (694 irreducible k-points) to 28 s (357 irreducible k-points) on 4 vCPUs (AMD EPYC), summing to 75 s.", "BoltzTraP2, band interpolation and search for valleys (34 atoms, 20 bands, 162 irreducible k-points): 5 s on 4 vCPUs (AMD EPYC).", "Together these used 13 vCPU-hours."]}}